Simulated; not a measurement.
{"formula": "TlPbYCl6", "space_group": "P-31c", "property": "phonon spectrum", "method": {"name": "harmonic phonons by finite displacements in r²SCAN+rVV10", "program": "Our DFT code for the forces and phonopy 4.13 for the interpolation, with our own scripts for the force constants and sums", "known_error": "In our tests of r²SCAN, 11 of 136 crystals with a measured structure had an imaginary mode, and in 7 crystals whose lowest mode was at 20i to 73i cm⁻¹, VASP's lay within 9 cm⁻¹ of it."}, "notes": ["The force constants are from frozen waves at 4 distinct wavevectors, on a superlattice that is at least 14 Å across.", "The LO–TO splitting is from Born charges and ε∞ found by perturbation theory in our DFT code with r²SCAN.", "The optical frequencies at Γ are without the shift of the longitudinal modes.", "The zone's boundary is listed only where a wave doubles the cell.", "The dispersion's lines are in the reciprocal axes of the conventional cell, and run from Γ up to the wave that doubles the primitive cell. A point with * is interpolated, which is least sure for the lowest branches, and can make a real mode imaginary. At ζ = 0 the longitudinal modes have their shift for that direction.", "A negative frequency is an imaginary one.", "The vibrations are calculated without spin–orbit coupling, which can shift them with such heavy atoms.", "The remaining notes are on the crystal's structure and ground state.", "The gap of a halide in r²SCAN+rVV10 is typically 25 to 35% too narrow, by our tests.", "With spin–orbit coupling a gap in r²SCAN+rVV10 is usually too narrow, so it needn't be nearer the real one than the gap without."], "caution": "Some of these results are doubtful; see the notes after them.", "structure": {"cell": {"a": 7.288, "c": 12.674}, "sites": [["Tl", "2b", 0, 0, 0], ["Pb", "2c", "1/3", "2/3", 0.25], ["Y", "2d", "2/3", "1/3", 0.25], ["Cl", "12i", 0.0252, 0.3822, 0.6303]], "relaxed_in": "r²SCAN+rVV10", "starting_structure": "a calculated one from the Alexandria database"}, "values": {"has_imaginary_modes": true, "most_imaginary_frequency_cm-1": -28, "most_imaginary_at": "Γ", "highest_frequency_cm-1": 281, "optical_frequencies_at_gamma_cm-1": [-28, 29, 29, 30, 32, 32, 39, 40, 42, 45, 45, 54, 54, 63, 63, 74, 79, 81, 81, 88, 91, 91, 91, 105, 105, 109, 109, 138, 138, 141, 141, 143, 152, 159, 159, 164, 164, 200, 200, 201, 201, 210, 210, 234, 236, 236, 245, 245, 256, 258, 275], "highest_longitudinal_frequency_at_gamma_cm-1": 281, "frequencies_at_zone_boundary_cm-1": {"M": [-18, -8, -5, 27, 28, 28, 31, 32, 34, 35, 35, 46, 49, 52, 56, 59, 63, 63, 71, 80, 82, 82, 83, 88, 90, 94, 100, 106, 108, 109, 127, 130, 142, 143, 147, 158, 167, 167, 170, 172, 200, 202, 204, 205, 214, 216, 239, 241, 243, 249, 253, 258, 258, 273], "L": [7, 7, 16, 16, 20, 20, 30, 30, 34, 34, 42, 42, 53, 53, 59, 59, 63, 63, 75, 75, 79, 79, 87, 87, 93, 93, 104, 104, 109, 109, 129, 129, 142, 142, 153, 153, 169, 169, 170, 170, 201, 201, 206, 206, 213, 213, 239, 239, 244, 244, 258, 258, 266, 266], "A": [8, 8, 17, 17, 17, 17, 24, 24, 41, 41, 45, 45, 45, 45, 53, 53, 53, 53, 82, 82, 87, 87, 87, 87, 90, 90, 107, 107, 107, 107, 139, 139, 139, 139, 152, 152, 162, 162, 162, 162, 200, 200, 205, 205, 205, 205, 241, 241, 241, 241, 257, 257, 274, 274]}, "dispersion_cm-1": {"(ζ, 0, 0)": {"ζ = 0": [-28, 0, 0, 0, 29, 29, 30, 32, 32, 39, 40, 42, 45, 45, 54, 56, 63, 63, 74, 79, 81, 87, 88, 91, 91, 91, 105, 109, 109, 111, 138, 141, 141, 143, 152, 159, 159, 164, 164, 169, 200, 200, 201, 204, 210, 210, 234, 236, 245, 245, 256, 258, 275, 281], "ζ = 1/4*": [-19, 4, 15, 18, 26, 27, 30, 35, 37, 38, 40, 46, 46, 49, 50, 56, 61, 61, 73, 80, 83, 84, 88, 88, 90, 91, 104, 107, 109, 111, 132, 134, 140, 143, 143, 159, 165, 166, 168, 171, 199, 201, 206, 207, 208, 212, 237, 240, 244, 250, 257, 259, 261, 278], "ζ = 1/2": [-18, -8, -5, 27, 28, 28, 31, 32, 34, 35, 35, 46, 49, 52, 56, 59, 63, 63, 71, 80, 82, 82, 83, 88, 90, 94, 100, 106, 108, 109, 127, 130, 142, 143, 147, 158, 167, 167, 170, 172, 200, 202, 204, 205, 214, 216, 239, 241, 243, 249, 253, 258, 258, 273]}, "(ζ, ζ, 0)": {"ζ = 0": [-28, 0, 0, 0, 29, 29, 30, 32, 32, 39, 40, 42, 45, 45, 54, 56, 63, 63, 74, 79, 81, 87, 88, 91, 91, 91, 105, 109, 109, 111, 138, 141, 141, 143, 152, 159, 159, 164, 164, 169, 200, 200, 201, 204, 210, 210, 234, 236, 245, 245, 256, 258, 275, 281], "ζ = 1/3*": [10, 10, 20, 25, 28, 28, 30, 30, 33, 35, 35, 35, 44, 55, 61, 61, 63, 63, 75, 75, 84, 84, 85, 86, 91, 91, 103, 103, 110, 112, 129, 129, 137, 145, 150, 150, 165, 166, 173, 173, 203, 203, 205, 207, 207, 213, 241, 241, 249, 253, 253, 260, 260, 262], "ζ = 1/2": [-18, -8, -5, 27, 28, 28, 31, 32, 34, 35, 35, 46, 49, 52, 56, 59, 63, 63, 71, 80, 82, 82, 83, 88, 90, 94, 100, 106, 108, 109, 127, 130, 142, 143, 147, 158, 167, 167, 170, 172, 200, 202, 204, 205, 214, 216, 239, 241, 243, 249, 253, 258, 258, 273]}, "(0, 0, ζ)": {"ζ = 0": [-27, 0, 0, 0, 29, 29, 30, 32, 32, 39, 40, 43, 45, 45, 54, 54, 63, 63, 74, 81, 81, 88, 88, 91, 91, 91, 105, 105, 109, 109, 138, 138, 141, 141, 152, 153, 159, 159, 164, 164, 200, 200, 201, 201, 210, 210, 236, 236, 245, 245, 256, 258, 274, 275], "ζ = 1/4*": [-23, 9, 9, 13, 24, 24, 26, 33, 38, 38, 41, 42, 46, 46, 53, 53, 59, 59, 76, 83, 83, 86, 89, 90, 90, 91, 106, 106, 108, 108, 138, 138, 141, 141, 152, 153, 160, 160, 163, 163, 200, 200, 202, 202, 209, 209, 238, 238, 244, 244, 257, 258, 274, 275], "ζ = 1/2": [8, 8, 17, 17, 17, 17, 24, 24, 41, 41, 45, 45, 45, 45, 53, 53, 53, 53, 82, 82, 87, 87, 87, 87, 90, 90, 107, 107, 107, 107, 139, 139, 139, 139, 152, 152, 162, 162, 162, 162, 200, 200, 205, 205, 205, 205, 241, 241, 241, 241, 257, 257, 274, 274]}}, "density_of_states": {"bin_width_cm-1": 20, "percent_of_modes": [5, 14, 10, 7, 11, 7, 5, 6, 7, 0, 11, 2, 10, 3], "percent_imaginary": 1.7}, "mean_frequency_cm-1": null, "zero_point_energy_meV_per_atom": null, "vibrational_entropy_J_per_K_mol_atoms": null, "isochoric_heat_capacity_J_per_K_mol_atoms": null}, "ground_state": {"method": "r²SCAN+rVV10", "program": "our DFT code", "energy_above_hull_meV_per_atom": 56, "magnetic_order": "none"}, "notes_on_the_results": {"notes": ["There are imaginary modes at 2 of the 4 wavevectors that were calculated. The lowest calculated mode is 28i cm⁻¹ at Γ. It has 74% of its kinetic energy on Cl and 20% on Tl. Cl moves furthest. So the crystal would distort at 0 K, unless zero-point motion prevents it. Heat can make such a structure stable, which harmonic phonons can't show.", "The sums over the modes don't count as values, since they need every mode to be real. With every imaginary mode, which is 1.7% of all, taken as a real one of the same size, the sums over the zone give a mean frequency of 121 cm⁻¹, a zero-point energy of 22.5 meV per atom, and at 298 K an entropy of 46.5 and a heat capacity of 24.0 J/(K·mol of atoms). The lowest gap in the spectrum runs from 94 to 100 cm⁻¹."]}, "run_times": {"this_property": ["Our DFT code, r²SCAN+rVV10 single point (18 atoms, 24 k-points): 31 s on 4 vCPUs (Intel Xeon).", "Our DFT code, r²SCAN+rVV10 single point, 47 runs: from 11 s to 51 s (both of those: 36 atoms, 12 k-points) on 16 vCPUs, summing to 20 min.", "Our DFT code, r²SCAN DFPT permittivity and Born charges with their ground state (18 atoms, 32 k-points, further k-points of its own for the field's response): 24 s on 16 vCPUs (Intel Xeon).", "phonopy, phonon spectrum and thermal properties from given force constants (18 atoms): 10 s on 4 vCPUs (Intel Xeon).", "phonopy, phonon density of states from given force constants (18 atoms): 4 s on 4 vCPUs (Intel Xeon).", "phonopy, phonon dispersion from given force constants (18 atoms): 2 s on 4 vCPUs (Intel Xeon).", "Together these used 5.4 vCPU-hours."]}}